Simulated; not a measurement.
{"formula": "NaCuCoF5", "space_group": "P-1", "property": "magnetic ground state among collinear orders", "method": {"name": "r²SCAN+U (U = 2.3 eV on Co)", "program": "dft", "known_error": "On oxides and halides with a U in our tests, it told rightly whether a magnet has a net moment or is an antiferromagnet in 158 of 184, missed measured ordered moments by 0.3 μB on average, and gave an order to 10 of 11 that really have none. Its competing phases and elements may have used any of our builds. Put on one zero, their energies agreed within 0.13 meV per atom in nine of ten, but about one magnetic run in fifty ended in another state."}, "notes": ["The moments are spins alone, and a site's is that within a sphere whose radius is about 0.4 of its atom's shortest bond.", "A label such as Co2 counts that element's sites, in the structure's order.", "With a U, an order of the d orbitals can distort a crystal far more than it really does."], "caution": "Some of these results are doubtful; see the notes after them.", "structure": {"cell": {"a": 5.31, "b": 5.915, "c": 7.301, "alpha": 105.72, "beta": 91.66, "gamma": 115.71}, "sites": [["Na", "2i", 0.3482, 0.6941, 0.2675], ["Cu", "2i", 0.3912, 0.7634, 0.775], ["Co", "1a", 0, 0, 0], ["Co", "1b", 0, 0, 0.5], ["F", "2i", 0.0349, 0.677, 0.8667], ["F", "2i", 0.21, 0.0248, 0.2571], ["F", "2i", 0.2621, 0.85, 0.5724], ["F", "2i", 0.2902, 0.3621, 0.639], ["F", "2i", 0.4223, 0.2134, 0.9878]], "relaxed_in": "r²SCAN+U (U = 2.3 eV on Co)", "starting_structure": "a calculated one from the Alexandria database"}, "values": {"magnetic_order": "ferrimagnetic", "kind_of_order_is_decided_in_this_method": false, "net_moment_μB_per_formula_unit": 2.0, "magnetisation_T": 0.24, "site_moments_μB": {"Cu": -0.76, "Co2": 2.59, "Co1": 2.61, "F3": -0.03, "F4": 0.03}, "list_of_orders": [{"order": "the ground state's order (spins opposed in all of the Co1–Cu pairs at 3.10 Å, all at 3.23 Å, none of the Co1–Co2 pairs at 3.65 Å, all of the Co2–Cu pairs at 3.76 Å, all at 3.80 Å and all at 3.93 Å)", "energy_meV_per_magnetic_atom": -18.2}, {"order": "spins opposed in half of the Co1–Cu pairs at 3.10 Å, half at 3.23 Å, half of the Co1–Co2 pairs at 3.65 Å, all of the Co2–Cu pairs at 3.76 Å, all at 3.80 Å and all at 3.93 Å", "energy_meV_per_magnetic_atom": -17.3}, {"order": "spins opposed in none of the Co1–Cu pairs at 3.10 Å, none at 3.23 Å, all of the Co1–Co2 pairs at 3.65 Å, all of the Co2–Cu pairs at 3.76 Å, all at 3.80 Å and all at 3.93 Å", "energy_meV_per_magnetic_atom": -16.8}, {"order": "parallel spins", "energy_meV_per_magnetic_atom": 0}]}, "ground_state": {"method": "r²SCAN+U", "program": "dft", "energy_above_hull_meV_per_atom": 39}, "notes_on_the_results": {"notes": ["By their coarse meshes of k-points, the list's energies can be several meV off.", "The crystal's relaxation began in space group C2/c with 16 atoms in the primitive cell, and didn't keep that symmetry.", "The magnetic order is undecided, since the lowest states are too close to rank with confidence. One of them has opposed spins and no net moment, and the values are for another. Spins are opposed in all of the Co1–Cu pairs at 3.10 Å and in all at 3.23 Å. The pairs that F bridges at over 140° are Co–F–Cu at 3.76 Å (143°) and 3.93 Å (148°), all opposed.", "No state is clearly lower than this one, of those found from 38 collinear starts. The list's distances and energies, per Cu or Co atom, are from rougher runs with fewer k-points, on one structure close to the final one. With the two compared states relaxed and with the full k-points, this state lies 17.5 meV per Cu or Co atom below parallel spins. The comparison of the orders leaves out another run of the search, which is antiferromagnetic, with a net 0.0 μB per formula unit, and lies 0.3 meV per Cu or Co atom below this state. The list leaves out further states, from −14.3 up.", "Parallel spins gain 151 meV per Cu or Co atom by a distortion that changes the crystal's symmetry, to which an opposed order led, and the comparison allows for that.", "The electrons with a U may settle in several states, and this is the lowest that a search found in this cell. The orbitals with a U have less symmetry than the starting structure, and the atoms were free to follow.", "The crystal has moments on Cu, which has no U, and in our tests on such compounds the gap in r²SCAN+U was typically a third of HSE06's."]}}